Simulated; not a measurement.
{"series": "Ions by the loss of OH from M(NtBu)(OH)2, in the gas", "what_changes": "the central atom, M", "about": "These values are gathered from the members' own records, and the series may have further members that aren't given here. A pair of members is compared in the methods that have both. The methods disagree on it if two put it in opposite orders, each by more than any stated margin, and it's otherwise too close to tell if one is within that margin. Signs are counted likewise. A percentage is null where the mean size is within the margin. Agreement between methods doesn't show that they're right.", "quantities": [{"quantity": "the threshold at 0 K of dissociative attachment, with the electron on what is lost, in eV", "methods_and_checks": ["A threshold is the least energy that an electron has to bring for the parts at rest, with no barrier or resonance calculated, and a negative one means that the step gives out energy. Single points in PySCF, in a triple-zeta basis with diffuse functions (quadruple zeta for CCSD(T)), on ωB97X-D3(BJ) structures, with a shared spin–orbit shift and, unless the value is vertical, zero-point energy. A member may never have been made. Each ion has the lowest form that any start reached. Other isomers weren't searched for, and may lie lower. Thresholds of attachment aren't checked against measurements."], "members": [{"member": "e⁻ + Nb(NtBu)(OH)2 → Nb(NtBu)(OH) + OH⁻", "note": "The singlet of Nb(NtBu)(OH) lies too close to its triplet to be sure of its spin.", "ωB97M-V": 3.67, "PBE0-D3(BJ)": 3.64, "r²SCAN-D4": 3.66, "B2GP-PLYP-D3(BJ)": 3.67}, {"member": "e⁻ + Ta(NtBu)(OH)2 → Ta(NtBu)(OH) + OH⁻", "note": "In ωB97M-V, Ta(NtBu)(OH) is a mixture of spins (⟨S²⟩ is 0.19, against 0.00 for a pure singlet), and no energy is corrected for that.", "ωB97M-V": 3.76, "PBE0-D3(BJ)": 3.86, "r²SCAN-D4": 3.95, "B2GP-PLYP-D3(BJ)": 3.81}, {"member": "e⁻ + Mo(NtBu)(OH)2 → Mo(NtBu)(OH) + OH⁻", "note": "The methods disagree on the spin of Mo(NtBu)(OH)2: the triplet is lower in PBE0-D3(BJ) and r²SCAN-D4, by up to 0.09 eV. The relaxed Mo(NtBu)(OH)2 is taken as the singlet in every method.", "ωB97M-V": 2.56, "PBE0-D3(BJ)": 2.4, "r²SCAN-D4": 2.49, "B2GP-PLYP-D3(BJ)": 2.64}], "agreement": {"margin": 0.05, "all methods": {"on_each_member's_sign": {"agree": 3, "disagree": 0}, "on_each_pair's_order": {"agree": 3, "disagree": 0}}, "PBE0-D3(BJ) against ωB97M-V": {"on_each_member's_sign": {"agree": 3, "disagree": 0}, "on_each_pair's_order": {"agree": 3, "disagree": 0}, "mean_difference": -0.03, "mean_absolute_difference_as_percent_of_the_mean_size": 2.9, "mean_absolute_difference_in_changes_between_members_as_percent_of_their_mean_size": 21.7}, "r²SCAN-D4 against ωB97M-V": {"on_each_member's_sign": {"agree": 3, "disagree": 0}, "on_each_pair's_order": {"agree": 3, "disagree": 0}, "mean_difference": 0.0367, "mean_absolute_difference_as_percent_of_the_mean_size": 2.7, "mean_absolute_difference_in_changes_between_members_as_percent_of_their_mean_size": 21.7}, "B2GP-PLYP-D3(BJ) against ωB97M-V": {"on_each_member's_sign": {"agree": 3, "disagree": 0}, "on_each_pair's_order": {"agree": 3, "disagree": 0}, "mean_difference": 0.0433, "mean_absolute_difference_as_percent_of_the_mean_size": 1.3, "mean_absolute_difference_in_changes_between_members_as_percent_of_their_mean_size": 6.7}}}, {"quantity": "the threshold at 0 K of dissociative ionisation, in eV", "methods_and_checks": ["A threshold is the least energy that an electron has to bring for the parts at rest, with no barrier or resonance calculated, and a negative one means that the step gives out energy. Single points in PySCF, in a triple-zeta basis with diffuse functions (quadruple zeta for CCSD(T)), on ωB97X-D3(BJ) structures, with a shared spin–orbit shift and, unless the value is vertical, zero-point energy. A member may never have been made. Each ion has the lowest form that any start reached. Other isomers weren't searched for, and may lie lower. The check that follows covers only the members that are marked as within it. On 16 measured thresholds of dissociative ionisation (of halomethanes, three hydrides and three carbonyls), ωB97M-V is off by a mean of 0.25 eV (2.1%), which passes the limit of 3% that was set beforehand, as do its trends."], "members": [{"member": "e⁻ + Nb(NtBu)(OH)2 → Nb(NtBu)(OH)⁺ + OH + 2 e⁻", "ωB97M-V": 11.65, "PBE0-D3(BJ)": 11.46, "r²SCAN-D4": 11.5, "B2GP-PLYP-D3(BJ)": 11.54}, {"member": "e⁻ + Ta(NtBu)(OH)2 → Ta(NtBu)(OH)⁺ + OH + 2 e⁻", "ωB97M-V": 12.17, "PBE0-D3(BJ)": 11.93, "r²SCAN-D4": 12.0, "B2GP-PLYP-D3(BJ)": 11.99}, {"member": "e⁻ + Mo(NtBu)(OH)2 → Mo(NtBu)(OH)⁺ + OH + 2 e⁻", "note": "The methods disagree on the spin of Mo(NtBu)(OH)2: the triplet is lower in PBE0-D3(BJ) and r²SCAN-D4, by up to 0.09 eV. The relaxed Mo(NtBu)(OH)2 is taken as the singlet in every method. In the reference determinant of B2GP-PLYP-D3(BJ), Mo(NtBu)(OH)⁺ is a mixture of spins (⟨S²⟩ is 2.24, against 2.00 for a pure triplet), which makes B2GP-PLYP-D3(BJ) less sure.", "ωB97M-V": 11.25, "PBE0-D3(BJ)": 10.96, "r²SCAN-D4": 11.02, "B2GP-PLYP-D3(BJ)": 11.36}], "agreement": {"margin": 0.05, "all methods": {"on_each_member's_sign": {"agree": 3, "disagree": 0}, "on_each_pair's_order": {"agree": 3, "disagree": 0}}, "PBE0-D3(BJ) against ωB97M-V": {"on_each_member's_sign": {"agree": 3, "disagree": 0}, "on_each_pair's_order": {"agree": 3, "disagree": 0}, "mean_difference": -0.24, "mean_absolute_difference_as_percent_of_the_mean_size": 2.1, "mean_absolute_difference_in_changes_between_members_as_percent_of_their_mean_size": 10.9}, "r²SCAN-D4 against ωB97M-V": {"on_each_member's_sign": {"agree": 3, "disagree": 0}, "on_each_pair's_order": {"agree": 3, "disagree": 0}, "mean_difference": -0.183, "mean_absolute_difference_as_percent_of_the_mean_size": 1.6, "mean_absolute_difference_in_changes_between_members_as_percent_of_their_mean_size": 8.7}, "B2GP-PLYP-D3(BJ) against ωB97M-V": {"on_each_member's_sign": {"agree": 3, "disagree": 0}, "on_each_pair's_order": {"agree": 3, "disagree": 0}, "mean_difference": -0.06, "mean_absolute_difference_as_percent_of_the_mean_size": 1.1, "mean_absolute_difference_in_changes_between_members_as_percent_of_their_mean_size": 31.5}}}, {"quantity": "the threshold at 0 K of dissociative attachment, with the electron on what remains, in eV", "methods_and_checks": ["A threshold is the least energy that an electron has to bring for the parts at rest, with no barrier or resonance calculated, and a negative one means that the step gives out energy. Single points in PySCF, in a triple-zeta basis with diffuse functions (quadruple zeta for CCSD(T)), on ωB97X-D3(BJ) structures, with a shared spin–orbit shift and, unless the value is vertical, zero-point energy. A member may never have been made. Each ion has the lowest form that any start reached. Other isomers weren't searched for, and may lie lower. Thresholds of attachment aren't checked against measurements."], "members": [{"member": "e⁻ + Nb(NtBu)(OH)2 → Nb(NtBu)(OH)⁻ + OH", "note": "The doublet of Nb(NtBu)(OH)⁻ lies too close to its quartet to be sure of its spin.", "ωB97M-V": 4.51, "PBE0-D3(BJ)": 4.34, "r²SCAN-D4": 4.42, "B2GP-PLYP-D3(BJ)": 4.66}, {"member": "e⁻ + Ta(NtBu)(OH)2 → Ta(NtBu)(OH)⁻ + OH", "ωB97M-V": 4.51, "PBE0-D3(BJ)": 4.62, "r²SCAN-D4": 4.73, "B2GP-PLYP-D3(BJ)": 4.63}, {"member": "e⁻ + Mo(NtBu)(OH)2 → Mo(NtBu)(OH)⁻ + OH", "note": "The methods disagree on the spin of Mo(NtBu)(OH)2: the triplet is lower in PBE0-D3(BJ) and r²SCAN-D4, by up to 0.09 eV. The relaxed Mo(NtBu)(OH)2 is taken as the singlet in every method. In the reference determinant of B2GP-PLYP-D3(BJ), Mo(NtBu)(OH)⁻ is a mixture of spins (⟨S²⟩ is 2.21, against 2.00 for a pure triplet), which makes B2GP-PLYP-D3(BJ) less sure.", "ωB97M-V": 3.3, "PBE0-D3(BJ)": 3.34, "r²SCAN-D4": 3.54, "B2GP-PLYP-D3(BJ)": 3.49}], "agreement": {"margin": 0.05, "all methods": {"on_each_member's_sign": {"agree": 3, "disagree": 0}, "on_each_pair's_order": {"agree": 2, "disagree": 0, "too_close_to_tell": 1}}, "PBE0-D3(BJ) against ωB97M-V": {"on_each_member's_sign": {"agree": 3, "disagree": 0}, "on_each_pair's_order": {"agree": 2, "disagree": 0, "too_close_to_tell": 1}, "mean_difference": -0.00667, "mean_absolute_difference_as_percent_of_the_mean_size": 2.6, "mean_absolute_difference_in_changes_between_members_as_percent_of_their_mean_size": 23.1}, "r²SCAN-D4 against ωB97M-V": {"on_each_member's_sign": {"agree": 3, "disagree": 0}, "on_each_pair's_order": {"agree": 2, "disagree": 0, "too_close_to_tell": 1}, "mean_difference": 0.123, "mean_absolute_difference_as_percent_of_the_mean_size": 4.5, "mean_absolute_difference_in_changes_between_members_as_percent_of_their_mean_size": 27.3}, "B2GP-PLYP-D3(BJ) against ωB97M-V": {"on_each_member's_sign": {"agree": 3, "disagree": 0}, "on_each_pair's_order": {"agree": 2, "disagree": 0, "too_close_to_tell": 1}, "mean_difference": 0.153, "mean_absolute_difference_as_percent_of_the_mean_size": 3.7, "mean_absolute_difference_in_changes_between_members_as_percent_of_their_mean_size": 5.8}}}]}